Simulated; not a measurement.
{"formula": "Cs2KAg2F7", "space_group": "I4/mmm", "property": "Bader charges", "method": {"name": "r²SCAN, with Bader's analysis of the density", "program": "our DFT code", "known_error": "In our tests on over 100 crystals, our DFT code's and VASP's mean charges of an element differed by 0.01 e in the median, and by about 0.3 e at most, in perchlorates, where our DFT code's match a calculation with all the electrons."}, "notes": ["Sites are numbered by element in the order of the structure's list, and are given only where an element's atoms differ by 0.05 e or more.", "A Bader charge is not an oxidation state: in a salt it's usually smaller, and in an alloy it also counts how the atoms share the space.", "Our own script averages the atoms' charges, and gives any maximum of the density on a bond between two like atoms of a non-metal or metalloid to those atoms.", "Electrons between the atoms, as in an electride, count as an atom's unless the density has a maximum there."], "caution": "The crystal's structure or ground state is in some doubt; see the notes after the results.", "structure": {"cell": {"a": 4.4, "c": 22.989}, "sites": [["Cs", "4e", 0, 0, 0.182], ["K", "2a", 0, 0, 0], ["Ag", "4e", 0, 0, 0.4081], ["F", "2b", 0, 0, 0.5], ["F", "4e", 0, 0, 0.3127], ["F", "8g", 0, 0.5, 0.087]], "relaxed_in": "r²SCAN", "starting_structure": "a calculated one from the Alexandria database"}, "values": {"mean_charges_e": {"Cs": 0.91, "K": 0.91, "Ag": 1.2, "F": -0.73}, "charges_of_unlike_sites_e": {"F1": -0.66, "F2": -0.79, "F3": -0.72}, "mean_basin_volumes_Å3": {"Cs": 34.2, "K": 20.0, "Ag": 14.2, "F": 15.0}}, "ground_state": {"method": "r²SCAN", "program": "our DFT code", "energy_above_hull_meV_per_atom": 26, "magnetic_order": "none"}, "notes_on_the_results": {"notes": ["The remaining notes are on the crystal's structure and ground state.", "By the formula's charges, there are holes on its Ag or its anions, which r²SCAN may spread too far. So the real crystal may have moments or a gap, as most other salts with such holes do in our calculations."]}, "run_times": {"this_property": ["Our DFT code, r²SCAN single point with Bader charges (12 atoms, 512 k-points): 32 s on 4 vCPUs (Intel Xeon)."]}}